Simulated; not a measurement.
{"property": "binding energies and charge levels of a defect pair", "host": "monoclinic ZrO₂", "formula": "ZrO2", "space_group": "P2_1/c", "defect": "N on a site of O next to Y on a site of Zr", "symbol": "N_O–Y_Zr", "method": "The defects' values and the gaps are calculated by DFT, and not measured. The main ones are the hybrid HSE06's, with PBE0's and r²SCAN's beside them where those were obtained. The program is the DFT code, a plane-wave PAW code, at 420 eV, with one mean-value k-point in each supercell. In every functional the cell is held at r²SCAN's lattice, and the host's sites and the distances between them are r²SCAN's. At each charge r²SCAN relaxed many starts in the small cell (sites, bonds made or broken, spins and random moves), and the best of those in the main cell. HSE06 then relaxed the best few at the charges that might be stable, with further starts where a carrier might settle on one atom. PBE0, whose gap is wider, relaxed HSE06's lowest states again. Charged cells have Kumagai and Oba's correction (Phys. Rev. B 89, 195205), by our own code, with the static permittivity. Band edges are the perfect crystal's in the same functional, a hybrid's from a coarse mesh plus r²SCAN's change to a fine one, and they aren't shifted to the measured gap. As a check of the size, r²SCAN's lowest structures were relaxed again in the large cell. There is no spin–orbit coupling, dispersion term or vibrational energy. Each run's spin is collinear and fixed. Open shells with no net spin were tried only on dangling bonds in a covalent crystal, or where some moments had turned over by themselves. Holes on separate anions were mostly tried only with parallel spins, so their net spin is undecided.", "known_error": "Against 60 measured levels of pairs, most of them in Si and none a deep one in an oxide, this method's HSE06 missed by 0.09 eV on average and by at most 0.42, so close levels or spins may be in the wrong order, and 14 of the 60 came out metastable or at or beyond a band's edge. Against 18 measured binding energies HSE06 missed by 0.21 eV on average and by at most 0.74, nearly always binding too strongly. Other functionals' values weren't checked against measurements. Levels in wide-gap oxides and nitrides are probably less sure, since they move with the share of exact exchange. The large cell moved about 95% of r²SCAN's levels and bindings by 0.09 eV or less, though it tends to move a layered host's further. Searching 61 defects again, with three times the random moves, found a lower state in HSE06 for 5 of them, by 0.2 to 0.5 eV, and at 7 of 183 stable charges.", "definitions": "The two parts are nearest neighbours of their kinds of site, except where an atom has left its site and joins them, and an interstitial lies beside its partner or on an atom beside it. A binding energy is the separate parts' energy less the pair's, so it's positive where they attract. At a fixed charge the parts share it in the cheapest way that their counted states allow, which may leave a hole (h⁺) or an electron (e⁻) to the crystal. At a given Fermi level each has its own stable charge, and electrons come and go at that level. A neutral defect is the lowest of its neutral state and its charged ones with their carriers given to the crystal, at the band's edge or self-trapped. Each charge has the lowest sites, shape and spin that were found for it, so a level may join states on unlike sites. Levels are thermodynamic. Stable charges, structures and unlabelled values are HSE06's. A level at or just beyond an edge is of a localised state, and may lie inside the real gap, above all where HSE06's is too narrow. Another functional's values are for the same charges, from its own valence band, and may lie outside its own gap. They're left out where no such state was obtained in it, or its lowest isn't counted. A state isn't counted if a carrier has over 30% of its weight spread on the far half of the atoms, so shallow, hydrogen-like levels are missing, and such a donor or acceptor shows as charged across the gap. Nor is one in which the host breaks down at an extreme charge, by joining its anions with more holes than the parts bring or by further atoms leaving their sites, though most that have a milder charge's shape do count, as do most pairs with v_O at +2. Such states weren't searched in full. A state's energy is its cell's less the perfect cell's, with its electrons exchanged at the valence band's top and no reservoir for its atoms. Its nearest atoms are in Å from its middle. An atom's moment is the spin in its share of the cell, which can be a neighbour's dangling bond's. A small v is a vacancy.", "notes_with_values_in_HSE06_unless_they_name_another_method": ["Some of these results are doubtful; see the notes after them."], "band_gap_eV": {"HSE06": 5.21, "PBE0": 5.97, "r2SCAN": 4.16}, "binding_energies": {"at_fixed_charge": [{"reaction": "N_O(+5) + Y_Zr(+1) → N_O–Y_Zr(+6)", "doubt": "Undecided, since in HSE06 it would move by -1.0 eV with the rearranged states that aren't counted.", "binding_eV": {"HSE06": 1.05, "PBE0": 1.04}}, {"reaction": "N_O(+5) + Y_Zr(-1) → N_O–Y_Zr(+4)", "binding_eV": {"HSE06": 1.1, "PBE0": 1.1, "r2SCAN": 1.16, "r2SCAN_in_the_large_cell": 1.11}}, {"reaction": "N_O(+4) + Y_Zr(-1) → N_O–Y_Zr(+3)", "binding_eV": {"HSE06": 1.0, "PBE0": 1.01, "r2SCAN": 1.0, "r2SCAN_in_the_large_cell": 0.99}}, {"reaction": "N_O(+2) + Y_Zr(-1) → N_O–Y_Zr(+1)", "binding_eV": {"HSE06": 0.58, "PBE0": 0.58, "r2SCAN": 0.56, "r2SCAN_in_the_large_cell": 0.57}}, {"reaction": "N_O(-1) + Y_Zr(-1) → N_O–Y_Zr(-2)", "binding_eV": {"HSE06": -0.34, "PBE0": -0.34, "r2SCAN": -0.34, "r2SCAN_in_the_large_cell": -0.35}}], "by_fermi_level_in_HSE06": [{"fermi_level": "the host's own trapped hole's", "reaction": "N_O(+5) + Y_Zr(+1) → N_O–Y_Zr(+6)", "doubt": "Undecided, since in HSE06 it would move by -1.0 eV with the rearranged states that aren't counted.", "binding_eV": {"HSE06": 1.05}}, {"fermi_level": "mid-gap", "reaction": "N_O(-1) + Y_Zr(-1) → N_O–Y_Zr(-2)", "binding_eV": {"HSE06": -0.34}}, {"fermi_level": "the conduction band's bottom", "reaction": "N_O(-1) + Y_Zr(-1) → N_O–Y_Zr(-2)", "binding_eV": {"HSE06": -0.34}}], "between_neutral_defects_in_HSE06": {"binding_eV": {"HSE06": 1.77}, "with_their_carriers_in_the_crystal": []}, "further_apart_in_r2SCAN": {"charge": -2, "about": "Some pairings beyond nearest neighbours, on the nearest pair's kinds of site, each relaxed once at its spin, with no search. A negative energy means that it's bound more strongly.", "pairings": [{"sites_apart_Å": 3.88, "energy_above_the_nearest_pair_eV": {"r2SCAN": -0.18}}, {"sites_apart_Å": 4.05, "energy_above_the_nearest_pair_eV": {"r2SCAN": -0.17}}, {"sites_apart_Å": 4.27, "energy_above_the_nearest_pair_eV": {"r2SCAN": -0.18}}, {"sites_apart_Å": 4.4, "energy_above_the_nearest_pair_eV": {"r2SCAN": -0.19}}, {"sites_apart_Å": 4.47, "energy_above_the_nearest_pair_eV": {"r2SCAN": -0.17}}, {"sites_apart_Å": 4.52, "energy_above_the_nearest_pair_eV": {"r2SCAN": -0.09}}, {"sites_apart_Å": 4.63, "energy_above_the_nearest_pair_eV": {"r2SCAN": -0.17}}, {"sites_apart_Å": 4.94, "energy_above_the_nearest_pair_eV": {"r2SCAN": -0.21}}]}}, "stable_charges_in_HSE06": [6, 4, 3, 1, -2], "charge_transition_levels": [{"transition": "(+6/+4)", "above_valence_band_eV": {"HSE06": 0.37, "PBE0": 0.74, "r2SCAN": -0.47, "r2SCAN_in_the_large_cell": -0.41}, "below_conduction_band_in_HSE06_eV": 4.84}, {"transition": "(+4/+3)", "above_valence_band_eV": {"HSE06": 0.95, "PBE0": 1.31, "r2SCAN": 0.28, "r2SCAN_in_the_large_cell": 0.24}, "below_conduction_band_in_HSE06_eV": 4.26}, {"transition": "(+3/+1)", "above_valence_band_eV": {"HSE06": 1.69, "PBE0": 2.08, "r2SCAN": 0.9, "r2SCAN_in_the_large_cell": 0.87}, "below_conduction_band_in_HSE06_eV": 3.51}, {"transition": "(+1/-2)", "above_valence_band_eV": {"HSE06": 2.12, "PBE0": 2.5, "r2SCAN": 1.35, "r2SCAN_in_the_large_cell": 1.36}, "below_conduction_band_in_HSE06_eV": 3.09}], "levels_of_metastable_charges_between": [{"transition": "(+6/+5)", "above_valence_band_eV": {"HSE06": 0.74}, "below_conduction_band_in_HSE06_eV": 4.46}, {"transition": "(+3/+2)", "above_valence_band_eV": {"HSE06": 1.91, "r2SCAN": 0.97}, "below_conduction_band_in_HSE06_eV": 3.3}, {"transition": "(+2/+1)", "above_valence_band_eV": {"HSE06": 1.48, "r2SCAN": 0.82}, "below_conduction_band_in_HSE06_eV": 3.73}, {"transition": "(+1/0)", "above_valence_band_eV": {"HSE06": 2.25, "r2SCAN": 1.55}, "below_conduction_band_in_HSE06_eV": 2.96}, {"transition": "(0/-1)", "above_valence_band_eV": {"HSE06": 2.25, "r2SCAN": 1.31}, "below_conduction_band_in_HSE06_eV": 2.95}, {"transition": "(-1/-2)", "above_valence_band_eV": {"HSE06": 1.85, "r2SCAN": 1.2}, "below_conduction_band_in_HSE06_eV": 3.36}], "parts_alone": {"N_O": {"stable_charges_in_HSE06": [5, 4, 2, -1], "charge_transition_levels": [{"transition": "(+5/+4)", "above_valence_band_eV": {"HSE06": 0.85, "PBE0": 1.22, "r2SCAN": 0.12, "r2SCAN_in_the_large_cell": 0.12}, "below_conduction_band_in_HSE06_eV": 4.36}, {"transition": "(+4/+2)", "above_valence_band_eV": {"HSE06": 1.48, "PBE0": 1.86, "r2SCAN": 0.67, "r2SCAN_in_the_large_cell": 0.66}, "below_conduction_band_in_HSE06_eV": 3.73}, {"transition": "(+2/-1)", "above_valence_band_eV": {"HSE06": 1.81, "PBE0": 2.2, "r2SCAN": 1.06, "r2SCAN_in_the_large_cell": 1.06}, "below_conduction_band_in_HSE06_eV": 3.4}], "levels_of_metastable_charges_between": [{"transition": "(+4/+3)", "above_valence_band_eV": {"HSE06": 1.65, "PBE0": 2.02, "r2SCAN": 0.79, "r2SCAN_in_the_large_cell": 0.78}, "below_conduction_band_in_HSE06_eV": 3.56}, {"transition": "(+3/+2)", "above_valence_band_eV": {"HSE06": 1.32, "PBE0": 1.7, "r2SCAN": 0.56, "r2SCAN_in_the_large_cell": 0.54}, "below_conduction_band_in_HSE06_eV": 3.89}, {"transition": "(+2/+1)", "above_valence_band_eV": {"HSE06": 1.93, "PBE0": 2.33, "r2SCAN": 1.24, "r2SCAN_in_the_large_cell": 1.23}, "below_conduction_band_in_HSE06_eV": 3.27}, {"transition": "(+1/0)", "above_valence_band_eV": {"HSE06": 1.98, "PBE0": 2.35, "r2SCAN": 1.06, "r2SCAN_in_the_large_cell": 1.08}, "below_conduction_band_in_HSE06_eV": 3.22}, {"transition": "(0/-1)", "above_valence_band_eV": {"HSE06": 1.52, "PBE0": 1.91, "r2SCAN": 0.86, "r2SCAN_in_the_large_cell": 0.87}, "below_conduction_band_in_HSE06_eV": 3.69}]}, "Y_Zr": {"stable_charges_in_HSE06": [1, 0, -1], "charge_transition_levels": [{"transition": "(+1/0)", "above_valence_band_eV": {"HSE06": 0.31, "PBE0": 0.68}, "below_conduction_band_in_HSE06_eV": 4.9}, {"transition": "(0/-1)", "above_valence_band_eV": {"HSE06": 0.48, "PBE0": 0.86}, "below_conduction_band_in_HSE06_eV": 4.73}]}}, "states": [{"method": "HSE06", "charge": 6, "stable_for_fermi_levels_eV": [0.0, 0.37], "net_spin_μB": 0, "structure": "One N lies between the sites, with 2 O at 1.23 to 1.24 Å and 2 Zr at 2.46 to 2.81 Å. One Y lies on a 7-fold site of Zr, with 7 O at 2.12 to 2.39 Å. A 3-fold site of O is empty, 2.01 Å from the N and 4.68 Å from the Y. Those two atoms are 3.30 Å apart. Of the host's other atoms, these have drawn together: O–O from 2.80 to 1.45 Å. Of the host's other atoms, these have drawn apart: Zr–O from 2.16 to 2.95 Å and O–Zr from 2.16 to 2.98 Å.", "energy_eV": {"HSE06": 515.28}, "of_which_Kumagai_Oba_correction_eV": 2.787, "nearest_atoms": ["N 0.48 0.26 0.76", "Y -1.13 -2.29 -0.57", "O 0.29 1.09 1.65", "O -0.13 -0.80 0.98", "O -1.85 -3.67 -2.00", "O 0.73 -3.26 -0.01", "O -2.26 -3.72 0.75", "O 2.75 1.64 0.59", "O 0.92 1.43 -2.38", "Zr -1.30 3.23 -0.51", "O -2.18 -0.95 -2.15", "Zr 1.57 2.98 1.74", "O -2.67 -1.00 0.63", "Zr 2.11 0.40 -1.07", "O -0.26 3.63 1.30", "O 0.51 -1.03 -1.77", "O 2.58 -1.01 0.48", "O 0.15 4.48 -1.21", "Zr -1.90 0.09 2.26", "O -1.76 1.66 -1.81", "O -2.21 1.58 0.77", "O 0.67 -1.23 -3.20"], "next_state_found": {"method": "HSE06", "higher_by_eV": {"HSE06": 0.97}, "net_spin_μB": 0, "structure": "One N lies between the sites, with 3 O at 1.37 to 1.42 Å and 3 Zr at 2.36 to 2.70 Å. One Y lies on a 7-fold site of Zr, with 6 O at 2.15 to 2.33 Å. One O lies between the sites, with 1 N at 1.37 Å, 3 O at 2.17 to 2.63 Å and 2 Zr at 2.18 to 2.74 Å. A 3-fold site of O is empty, 1.41 Å from the N, 2.28 Å from the Y and 1.93 Å from the O. A 3-fold site of O is empty, 1.98 Å from the N, 4.71 Å from the Y and 1.06 Å from the O. The two empty sites are 2.85 Å apart. Of the host's other atoms, these have drawn together: O–O from 2.80 to 1.45 Å. Of the host's other atoms, these have drawn apart: Zr–O from 2.16 to 3.13 Å."}}, {"method": "HSE06", "charge": 5, "stable_for_fermi_levels_eV": null, "net_spin_μB": 1, "structure": "One N lies between the sites, with 2 O at 1.33 to 1.34 Å and 2 Zr at 2.41 to 2.66 Å. One Y lies on a 7-fold site of Zr, with 7 O at 2.15 to 2.36 Å. A 3-fold site of O is empty, 2.02 Å from the N and 4.63 Å from the Y. Those two atoms are 3.22 Å apart. Of the host's other atoms, these have drawn together: O–O from 2.80 to 1.45 Å. Of the host's other atoms, these have drawn apart: Zr–O from 2.16 to 2.95 Å. Its largest moments, in μB, are 0.62 on N, 0.18 on O and 0.13 on O.", "energy_eV": {"HSE06": 516.022}, "of_which_Kumagai_Oba_correction_eV": 1.9}, {"method": "HSE06", "charge": 4, "stable_for_fermi_levels_eV": [0.37, 0.95], "net_spin_μB": 0, "structure": "One N lies between the sites, with 2 O at 1.23 to 1.25 Å, 2 Zr at 2.49 to 2.74 Å and 1 Y at 3.11 Å. One Y lies 0.30 Å from a 7-fold site of Zr, with 6 O at 2.11 to 2.34 Å and 1 N at 3.11 Å. A 3-fold site of O is empty, 2.25 Å from the N and 2.34 Å from the Y. Those two atoms are 3.11 Å apart. Of the host's other atoms, these have drawn apart: Zr–O from 2.16 to 2.95 Å.", "energy_eV": {"HSE06": 516.018}, "of_which_Kumagai_Oba_correction_eV": 1.331, "nearest_atoms": ["N -0.38 -1.58 0.13", "Y 0.61 1.26 0.92", "O -0.73 -0.66 0.87", "O -0.96 -2.65 0.43", "O 1.33 2.61 2.37", "O -1.34 2.01 0.44", "O 1.70 2.62 -0.39", "O 1.90 -0.17 -0.27", "O 1.49 -0.11 2.54", "Zr 1.10 -1.37 -1.87", "Zr -2.23 1.54 -1.37", "O -0.72 -2.39 -2.13", "O 0.09 -0.35 -3.38", "O 1.71 -2.80 -0.37", "O -0.74 2.75 -2.08", "Zr -2.79 -1.60 1.42", "O 1.15 -2.77 2.24", "O -2.65 -0.04 -2.68"], "next_state_found": {"method": "HSE06", "higher_by_eV": {"HSE06": 0.07}, "net_spin_μB": 0, "structure": "One N lies between the sites, with 2 O at 1.24 to 1.25 Å and 2 Zr at 2.47 to 2.76 Å. One Y lies on a 7-fold site of Zr, with 6 O at 2.16 to 2.36 Å. A 3-fold site of O is empty, 2.20 Å from the N and 2.18 Å from the Y. Those two atoms are 3.73 Å apart. Of the host's other atoms, these have drawn apart: Zr–O from 2.16 to 2.90 Å."}}, {"method": "HSE06", "charge": 3, "stable_for_fermi_levels_eV": [0.95, 1.69], "net_spin_μB": 1, "structure": "One N lies between the sites, with 2 O at 1.33 to 1.35 Å and 2 Zr at 2.42 to 2.62 Å. One Y lies on a 7-fold site of Zr, with 6 O at 2.16 to 2.35 Å. A 3-fold site of O is empty, 2.14 Å from the N and 2.16 Å from the Y. Those two atoms are 3.63 Å apart. Its largest moments, in μB, are 0.64 on N, 0.18 on O and 0.12 on O.", "energy_eV": {"HSE06": 516.964}, "of_which_Kumagai_Oba_correction_eV": 0.713, "nearest_atoms": ["N 0.49 1.55 0.88", "Y -1.16 -1.32 -0.60", "O 0.30 0.75 1.92", "O -0.05 2.76 1.18", "O 0.23 -2.80 -1.34", "O -2.66 -2.51 0.48", "O -1.82 0.24 -2.01", "O -2.23 -2.43 -2.26", "O -0.21 -1.88 1.37", "O 2.74 0.18 0.54", "Zr 1.95 1.47 -1.06", "O -2.27 0.29 0.70", "O 0.94 0.38 -2.53", "Zr 1.57 -1.13 1.74", "O 0.21 2.55 -1.42", "O 2.64 2.85 0.41", "Zr -1.80 1.70 2.15", "O 2.09 2.84 3.03", "O 2.52 -2.47 0.44"], "next_state_found": {"method": "HSE06", "higher_by_eV": {"HSE06": 0.18}, "net_spin_μB": 1, "structure": "One N lies between the sites, with 2 O at 1.33 to 1.35 Å, 2 Zr at 2.31 to 2.79 Å and 1 Y at 2.78 Å. One Y lies on a 7-fold site of Zr, with 7 O at 2.14 to 2.44 Å and 1 N at 2.78 Å. A 3-fold site of O is empty, 2.11 Å from the N and 4.74 Å from the Y. Those two atoms are 2.78 Å apart. Its largest moments, in μB, are 0.59 on N, 0.16 on O and 0.15 on O."}}, {"method": "HSE06", "charge": 2, "stable_for_fermi_levels_eV": null, "net_spin_μB": 2, "structure": "One Y lies on a 7-fold site of Zr, with 6 O at 2.16 to 2.38 Å and 1 N at 2.58 Å. One N lies between the sites, with 1 O at 1.24 Å, 3 Zr at 2.39 to 2.90 Å and 1 Y at 2.58 Å. A 3-fold site of O is empty, 2.12 Å from the Y and 1.10 Å from the N. Those two atoms are 2.58 Å apart. Of the host's other atoms, these have drawn apart: Zr–O from 2.16 to 2.91 Å. Its largest moments, in μB, are 1.24 on N and 0.50 on O.", "energy_eV": {"HSE06": 518.875}, "of_which_Kumagai_Oba_correction_eV": 0.338}, {"method": "HSE06", "charge": 1, "stable_for_fermi_levels_eV": [1.69, 2.12], "net_spin_μB": 1, "structure": "One N lies 0.83 Å from a 3-fold site of O, with 1 O at 1.37 Å, 2 Zr at 2.16 to 2.28 Å and 1 Y at 3.02 Å. One Y lies on a 7-fold site of Zr, with 6 O at 2.17 to 2.32 Å and 1 N at 3.02 Å. Those two atoms are 3.02 Å apart. Its largest moments, in μB, are 0.77 on N and 0.13 on O.", "energy_eV": {"HSE06": 520.352}, "of_which_Kumagai_Oba_correction_eV": 0.076, "nearest_atoms": ["N -0.41 0.39 -1.40", "Y 0.41 -0.39 1.40", "O -0.24 0.77 -2.71", "Zr 0.99 2.04 -1.26", "O -0.83 1.28 2.04", "O -1.44 -1.41 0.89", "O 1.13 -1.88 2.83", "O 1.91 0.89 0.28", "Zr -2.27 -0.84 -0.93", "O 1.53 -1.92 0.08", "O 1.56 0.77 3.05", "O -0.87 2.97 -1.59", "O -2.88 0.73 -2.27", "O -0.93 -2.26 -1.61", "O 2.33 0.76 -2.35"], "next_state_found": {"method": "HSE06", "higher_by_eV": {"HSE06": 0.18}, "net_spin_μB": 1, "structure": "One N lies 0.71 Å from a 3-fold site of O, with 1 O at 1.35 Å, 2 Zr at 2.15 to 2.33 Å and 1 Y at 2.71 Å. One Y lies on a 7-fold site of Zr, with 6 O at 2.17 to 2.34 Å and 1 N at 2.71 Å. Those two atoms are 2.71 Å apart. Its largest moments, in μB, are 0.71 on N and 0.19 on O."}}, {"method": "HSE06", "charge": 0, "stable_for_fermi_levels_eV": null, "net_spin_μB": 0, "structure": "One N lies 0.50 Å from a 4-fold site of O, with 1 O at 1.50 Å, 3 Zr at 2.11 to 2.33 Å and 1 Y at 2.46 Å. One Y lies on a 7-fold site of Zr, with 6 O at 2.18 to 2.36 Å and 1 N at 2.46 Å. Those two atoms are 2.46 Å apart. Of the host's other atoms, these have drawn apart: Zr–O from 2.07 to 2.73 Å.", "energy_eV": {"HSE06": 522.599}, "of_which_Kumagai_Oba_correction_eV": 0}, {"method": "HSE06", "charge": -1, "stable_for_fermi_levels_eV": null, "net_spin_μB": 1, "structure": "One Y lies on a 7-fold site of Zr, with 6 O at 2.15 to 2.34 Å and 1 N at 2.46 Å. One N lies on a 4-fold site of O, with 3 Zr at 2.17 to 2.25 Å, 1 Y at 2.46 Å and 5 O at 2.62 to 2.81 Å. Those two atoms are 2.46 Å apart. Its largest moments, in μB, are 0.82 on N.", "energy_eV": {"HSE06": 524.853}, "of_which_Kumagai_Oba_correction_eV": 0.081}, {"method": "HSE06", "charge": -2, "stable_for_fermi_levels_eV": [2.12, 5.21], "net_spin_μB": 0, "structure": "One N lies on a 4-fold site of O, with 3 Zr at 2.07 to 2.15 Å, 1 Y at 2.33 Å and 2 O at 2.55 to 2.61 Å. One Y lies on a 7-fold site of Zr, with 6 O at 2.19 to 2.37 Å and 1 N at 2.33 Å. Those two atoms are 2.33 Å apart.", "energy_eV": {"HSE06": 526.701}, "of_which_Kumagai_Oba_correction_eV": 0.306, "nearest_atoms": ["N -0.59 0.79 0.61", "Y 0.59 -0.79 -0.61", "Zr 0.14 2.18 1.97", "Zr -2.03 -0.37 1.56", "Zr -1.62 1.75 -1.01", "O 2.46 0.29 -0.28", "O 1.83 -2.45 -1.40", "O -0.12 0.71 -2.14", "O 1.43 -1.57 1.36", "O -1.03 -2.05 0.43", "O -0.58 -1.94 -2.33", "O -2.91 0.28 -0.32", "O -0.98 3.36 0.34", "O -0.94 0.65 3.28"], "next_state_found": {"method": "HSE06", "higher_by_eV": {"HSE06": 0.07}, "net_spin_μB": 0, "structure": "One N lies on a 4-fold site of O, with 3 Zr at 2.08 to 2.13 Å, 1 Y at 2.26 Å and 2 O at 2.53 to 2.65 Å. One Y lies on a 7-fold site of Zr, with 6 O at 2.19 to 2.37 Å and 1 N at 2.26 Å. Those two atoms are 2.26 Å apart."}}], "search": {"charges_tried": [-4, -3, -2, -1, 0, 1, 2, 3, 4, 5, 6, 7, 8], "r2SCAN_relaxations_in_the_small_cell": 810, "r2SCAN_relaxations_in_the_main_cell": 89, "HSE06_relaxations": 59}, "host_crystal": {"lattice": "relaxed in r²SCAN", "primitive_cell_Å": ["5.1540 0.0000 -0.0098", "0.0000 5.2256 0.0000", "-0.8618 0.0000 5.2606"], "atoms_Å": ["Zr 0.9036 0.2201 1.5249", "Zr 3.3885 5.0055 3.7259", "Zr 3.8195 2.8328 1.0956", "Zr 0.4727 2.3927 4.1552", "O -0.1904 3.8812 2.7459", "O 4.4826 1.3444 2.5049", "O 4.0516 1.2684 5.1352", "O 0.2405 3.9572 0.1156", "O 1.6574 0.8734 3.4432", "O 2.6348 4.3522 1.8076", "O 2.2039 3.4861 4.4379", "O 2.0883 1.7394 0.8129"], "static_permittivity_in_r2SCAN_xx_yy_zz": [22.5, 21.0, 16.8], "supercells": {"small": {"atoms": 72, "nearest_image_Å": 9.6}, "main": {"atoms": 144, "nearest_image_Å": 12.5, "matrix": [[-1, -2, -1], [1, -2, 1], [-2, 1, 1]], "k_point": [0.23, -0.23, 0.208]}, "large": {"atoms": 288, "nearest_image_Å": 16}}}, "notes_on_the_results": {"notes_with_values_in_HSE06_unless_they_name_another_method": ["N_O–Y_Zr(+6) has rearranged so that its parts' sites are 4.49 Å apart, against 2.05 Å for the nearest such sites, so its binding and levels aren't those of a plain pair on nearest sites. One on neighbouring sites was 0.97 eV higher.", "N_O–Y_Zr(+6) has more bonds between the host's anions than at -2, so its further holes may be held by the rearranged host as much as by the defect.", "N_O–Y_Zr(+6) has a charge correction of 2.8 eV, so its energy is less sure.", "N_O–Y_Zr(+6) fits a point charge poorly, so its correction may be off by 0.3 eV, by a rough estimate.", "Y_Zr(+1) has a state in which atoms of the host have joined or left their sites to take the further holes, which isn't counted. It would lie under the less positive charges for a Fermi level below 0.91 eV. The state that is given lies 1.03 eV above it.", "Y_Zr(+2) has a state in which atoms of the host have joined or left their sites to take the further holes, which isn't counted. It would lie under the less positive charges for a Fermi level below 0.67 eV.", "In HSE06 the host traps a hole by itself, 0.17 eV from the band's edge, so a further one that a defect holds no more than 0.05 eV deeper isn't counted."]}, "run_times": ["search of many r²SCAN relaxations, four at a time, in the small cell, 15 runs (72 atoms): 464 to 1,916 s each on 16 vCPUs (AMD EPYC).", "r²SCAN relaxation, in the main cell, 98 runs: 39 to 387 s each on 8 vCPUs (AMD EPYC, Intel Xeon).", "HSE06 band edges, in the primitive cell (12 atoms): 15 s on 32 vCPUs (AMD EPYC).", "r²SCAN band edges, in the primitive cell, 2 runs (12 atoms): 4 to 33 s each on 32 vCPUs (AMD EPYC).", "HSE06 relaxation, in the main cell, 60 runs: 6 to 21 s each on one H100.", "r²SCAN relaxation, in the large cell, 6 runs: 4 to 10 s each on one H100.", "PBE0 relaxation, in the main cell, 6 runs: 5 to 12 s each on one H100.", "PBE0 band edges, in the primitive cell (12 atoms): 13 s on 32 vCPUs (AMD EPYC)."]}